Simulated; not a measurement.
{"formula": "NiTeSe3", "space_group": "C2/m", "property": "orbital make-up of the electronic states", "method": {"name": "r²SCAN, with Löwdin's projections of the states", "program": "our DFT code", "known_error": "In our tests on 61 crystals, our DFT code and VASP agreed within 0.05 eV on a centre and 1 point on a share nine times in ten, but another choice of orbitals often changes a share by 10 to 60% of itself, and typically moves a centre by 0.1 eV, or by 0.3 for an early metal's d and 0.7 for a metal's p."}, "notes": ["Our DFT code projects the states on free atoms' orbitals, made orthogonal by Löwdin's method, and our own script averages over energy, so counts and shares are approximate.", "A shell's centre is the mean energy of the middle 80% of its filled states, over all its element's atoms, and its marks are the means around their 10% and 90% points. Its count includes its share of the bonds, so a formally empty shell has one too.", "Energies are from the Fermi level, and states are counted down to −12 eV, or −17 for Te 5s, Te 5p and Se 4p. A shell may have gaps between its marks, so its centre is a mean and needn't be a level. Weight in a distant band can pull a mark far out, and the centre too.", "Densities of states are of both spins, and are converged to about 5%, except beside narrow peaks and in dips. Those at the Fermi level are averaged over about 0.1 eV, so beside a steep edge they take in its tail.", "The rest of the states lies in shells that aren't named, such as most elements' outer s, or in no orbital, as between the atoms. Most metals' empty p shells aren't projected on, so their neighbours' counts and shares take in part of that weight.", "These states are calculated without spin–orbit coupling, which would split Se 4p and Te 5p."], "structure": {"cell": {"a": 16.725, "b": 4.032, "c": 7.192, "beta": 97.56}, "sites": [["Ni", "4i", 0.1701, 0, 0.3882], ["Te", "4i", 0.4266, 0, 0.1281], ["Se", "4i", 0.0297, 0, 0.354], ["Se", "4i", 0.1652, 0, 0.0574], ["Se", "4i", 0.3119, 0, 0.4462]], "relaxed_in": "r²SCAN", "starting_structure": "a calculated one from the Alexandria database"}, "values": {"filled_shells": {"Ni 3d": {"electrons_per_atom": 8.7, "centre_eV": -2.19, "lower_mark_eV": -4.1, "upper_mark_eV": -0.8}, "Te 5s": {"electrons_per_atom": 2.0, "centre_eV": -11.83, "lower_mark_eV": -14.6, "upper_mark_eV": -5.8}, "Te 5p": {"electrons_per_atom": 3.6, "centre_eV": -4.14, "lower_mark_eV": null, "upper_mark_eV": -1.1}, "Se 4p": {"electrons_per_atom": 4.3, "centre_eV": -3.8, "lower_mark_eV": -6.4, "upper_mark_eV": -1.1}}, "states_at_the_fermi_level_per_eV_per_atom": 0.43, "mean_states_per_eV_per_atom_in_ranges_from_the_fermi_level": {"−1.5 to 0 eV": 0.69, "−0.3 to 0 eV": 0.36, "0 to 0.3 eV": 0.49, "0 to 1.5 eV": 0.57}, "shares_at_the_fermi_level_percent": {"Se 4p": 42, "Ni 3d": 31, "Te 5p": 19, "Te 5s": 1, "the rest": 6}, "states_at_the_fermi_level_per_eV_per_atom_of_its_element": {"Ni 3d": 0.68, "Te 5s": 0.016, "Te 5p": 0.42, "Se 4p": 0.31}}, "ground_state": {"method": "r²SCAN", "program": "our DFT code", "energy_above_hull_meV_per_atom": 129, "magnetic_order": "none"}, "notes_on_the_results": {"notes": ["Part of Te 5p lies far down, among the s bands, which pull its lower mark down to −8.2 eV, so that isn't given as a value.", "Within 1.5 eV of the Fermi level the density of states, per eV and atom and averaged over about 0.1 eV, is highest (1.01) at −1.40 eV. Within 1.5 eV of the Fermi level it is lowest (0.34) at −0.20 eV."]}, "run_times": {"this_property": ["Our DFT code, r²SCAN single point with density of states (10 atoms, 405 k-points, 2,601-point k-mesh for the density of states): 77 s on 16 vCPUs (Intel Xeon)."]}}